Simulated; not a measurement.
{"formula": "BaAuScSe3", "space_group": "P2_1/m", "property": "relaxed structure and formation energy", "method": {"name": "r²SCAN+rVV10", "program": "dft", "known_error": "On compounds with a large volume per atom in our tests, it missed measured formation enthalpies by 0.06 eV per atom and volumes by 1.7% on average. Its competing phases and elements may have used any of our builds. Put on one zero, their energies agreed within 0.13 meV per atom in nine of ten, but about one magnetic run in fifty ended in another state."}, "notes": ["The values with spin–orbit coupling rest on a further run, with no atom moved. All the others leave it out.", "The hull is built from a list of measured and predicted phases of these elements, in the same method. Most of those were relaxed by a learned potential and then loosely by DFT, which in a few left the potential's cell as it was.", "In our tests the cohesive energies of 22 transition metals missed by 0.4 eV per atom on average, and a compound carries its elements' errors in proportion.", "A label such as Se1 counts that element's sites, in the structure's order.", "The formation energy is relative to bcc Ba, fcc Au, hcp Sc (ferromagnetic in r²SCAN+rVV10, unlike the real metal; the moments lower that metal by about 40 meV per Sc atom) and trigonal Se.", "Our list of phases has no other structure of this formula, so none was compared."], "caution": "Some of these results are doubtful; see the notes after them.", "values": {"formation_energy_eV_per_atom": -1.62, "energy_above_hull_meV_per_atom": 45, "cohesive_energy_eV_per_atom": 4.68, "band_gap_eV": 0.38, "gap_is_direct": true, "least_direct_gap_eV": 0.38, "density_g_per_cm3": 6.74, "volume_Å3_per_atom": 25.3, "magnetic_order": "none", "formation_energy_with_spin_orbit_eV_per_atom": -1.616, "band_gap_with_spin_orbit_eV": 0.34, "least_direct_gap_with_spin_orbit_eV": 0.34, "dimensions_of_bonding": 3, "is_polar": false, "nearest_neighbours_Å": {"Au–Se": 2.6, "Sc–Se": 2.7, "Ba–Se": 3.22}, "neighbours": {"Ba": "8 Se at 3.22 to 3.93 Å and 3 Au (1 at 3.57 and 2 at 3.88 Å)", "Au": "4 Se (1 at 2.60, 2 at 2.66 and 1 at 3.03 Å), 2 Au at 2.88 Å and 2 Sc at 3.24 Å", "Sc": "6 Se at 2.70 to 2.77 Å and 2 Au at 3.24 Å [ScSe₆ octahedron, angles 83 to 103°]", "Se1": "1 Au at 2.60 Å, 2 Sc at 2.77 Å and 3 Ba (2 at 3.29 and 1 at 3.54 Å)", "Se2": "3 Sc (1 at 2.70 and 2 at 2.75 Å) and 2 Ba at 3.22 Å", "Se3": "3 Au (2 at 2.66 and 1 at 3.03 Å), 1 Sc at 2.72 Å and 3 Ba (2 at 3.31 and 1 at 3.93 Å)"}, "lowest_mixture_of_other_formulas": [{"formula": "BaSc2Se4", "space_group": "Pnma", "share_of_atoms": 0.583, "formation_energy_eV_per_atom": -2.143, "structure_is_by_analogy": true}, {"formula": "AuSe", "space_group": "C2/m", "share_of_atoms": 0.167, "formation_energy_eV_per_atom": -0.088, "structure_is_from": "the Materials Project"}, {"formula": "BaSe", "space_group": "Fm-3m", "share_of_atoms": 0.167, "formation_energy_eV_per_atom": -2.395, "structure_is_from": "the Materials Project"}, {"formula": "Au", "share_of_atoms": 0.083}], "energy_above_that_mixture_meV_per_atom": 45}, "structure": {"cell": {"a": 8.203, "b": 4.094, "c": 9.461, "beta": 107.13}, "sites": [["Ba", "2e", 0.2203, 0.25, 0.2613], ["Au", "2e", 0.099, 0.25, 0.5937], ["Sc", "2e", 0.6807, 0.25, 0.1575], ["Se", "2e", 0.1026, 0.25, 0.8697], ["Se", "2e", 0.5489, 0.25, 0.8597], ["Se", "2e", 0.7159, 0.25, 0.4528]], "relaxed_in": "r²SCAN+rVV10", "before_relaxation": {"source": "a calculated one from the Alexandria database", "space_group": "P2_1/m", "cell": {"a": 8.314, "b": 4.141, "c": 9.588, "beta": 107.14}, "sites": [["Ba", "2e", 0.2184, 0.25, 0.2604], ["Au", "2e", 0.1008, 0.25, 0.5954], ["Sc", "2e", 0.6798, 0.25, 0.1584], ["Se", "2e", 0.1049, 0.25, 0.87], ["Se", "2e", 0.5492, 0.25, 0.8611], ["Se", "2e", 0.7174, 0.25, 0.4527]]}}, "notes_on_the_results": {"notes": ["DFT reaches this structure both by itself and after a learned potential has taken the relaxation's first steps. No distortion of lower symmetry was looked for, except any that an order of spins or orbitals brings, so the crystal may be unstable against one.", "With a gap as narrow as this crystal's, r²SCAN+rVV10 can put the wrong valley lowest, as it does in Ge.", "Through its 8 Se, Ba shares faces with 2 Ba and 1 Sc, edges with 4 Ba, 3 Au and 3 Sc, and corners with 6 Au and 6 Sc. Through its 4 Se, Au shares edges with 3 Ba, 2 Au and 2 Sc, and corners with 6 Ba, 2 Au (Au–Se–Au 101°) and 1 Sc. Through its 6 Se, Sc shares a face with 1 Ba, edges with 3 Ba, 2 Au and 4 Sc, and corners with 6 Ba and 1 Au.", "No moments survive from a start with parallel spins.", "The band gap is direct, at Γ.", "Spin–orbit coupling changes the gap by at most a third, and on average narrows the direct gaps by under a third of the least one, so the bands are taken not to be inverted by it.", "In r²SCAN+rVV10, a gap as narrow as this crystal's is often half the real one, or less."]}, "run_times": {"relaxation_and_ground_state": ["The learned potential PET-MAD, first guess at the structure, which DFT may not use (12 atoms): 12 s on 4 vCPUs (AMD EPYC).", "r²SCAN+rVV10 single point, 5 runs (12 atoms, 36 k-points): from 12 s (light settings) to 42 s on 4 vCPUs, summing to 1.9 min.", "r²SCAN+rVV10 single point, 3 runs (12 atoms): from 10 s (144 k-points) to 14 s (140 k-points) on 16 vCPUs (AMD EPYC), summing to 36 s.", "r²SCAN+rVV10 relaxation, 2 runs (12 atoms): 10 s (36 k-points, 5 steps) and 18 s (60 k-points, 8 steps) on 16 vCPUs (AMD EPYC).", "r²SCAN+rVV10 single point with band energies (12 atoms, 80 k-points, bands at 141 k-points): 19 s on 16 vCPUs (AMD EPYC).", "r²SCAN+rVV10 single point with band energies (12 atoms, 80 k-points, bands at 5 k-points): 22 s on 4 vCPUs (AMD EPYC).", "r²SCAN+rVV10+SOC single point with band energies, 2 runs (12 atoms, 36 k-points): 18 s (with a search for the band edges over many further k-points) and 21 s (bands at 12 k-points) on 16 vCPUs (AMD EPYC).", "Together these used 43 vCPU-minutes."]}}